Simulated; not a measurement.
{"formula": "Na3In3HfS8", "space_group": "R-3m", "property": "spin–orbit splittings at the band edges", "method": {"name": "r²SCAN with spin–orbit coupling", "program": "dft", "known_error": "In our tests on 11 semiconductors with no atom heavier than tellurium, r²SCAN's split-off energies were typically 5% under the measured ones (in Carrier and Wei, arXiv:cond-mat/0403409), while its gaps are usually too narrow, and its spin splittings have had only one test against measurement (Sakano et al., arXiv:1205.3005)."}, "notes": ["The bands, and so the gap, were made self-consistent with spin–orbit coupling, with no atom moved.", "The crystal has an inversion, which with time reversal keeps every level twofold, so no band's spins are split.", "Coordinates of k are in the reciprocal axes of the conventional cell.", "The remaining notes are on the crystal's structure and ground state.", "The gap in r²SCAN is typically 20 to 30% too narrow, by our tests."], "values": {"r²SCAN_gap_without_the_coupling_eV": 1.87, "r²SCAN_gap_with_the_coupling_eV": 1.86, "valence_top_at": "near k = (0.33, 0, 0.46)", "conduction_bottom_at": "Γ", "valence_spin_splitting_meV": 0, "valence_spin_splitting_coefficient_α_eV_Å": 0, "conduction_spin_splitting_meV": 0, "conduction_spin_splitting_coefficient_α_eV_Å": 0}, "structure": {"cell": {"a": 7.567, "c": 20.177}, "sites": [["Na", "9d", 0.5, 0, 0.5], ["In", "9e", 0.5, 0, 0], ["Hf", "3a", 0, 0, 0], ["S", "6c", 0, 0, 0.2621], ["S", "18h", 0.1618, 0.8382, 0.0723]], "relaxed_in": "r²SCAN", "starting_structure": "a calculated one from the Alexandria database"}, "ground_state": {"method": "r²SCAN", "program": "dft", "energy_above_hull_meV_per_atom": 19, "magnetic_order": "none"}, "notes_on_the_results": {"notes": ["Without the coupling, neither edge is a threefold level that lies clear of the other bands, so no split-off energy is given."]}, "run_times": {"this_property": ["r²SCAN+SOC single point with band energies (15 atoms, 3×3×3 k-mesh, with a search for the band edges over many further k-points): 6 s on 16 vCPUs (AMD EPYC)."]}}